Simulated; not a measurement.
{"formula": "Sc5Co2As", "space_group": "I4/mcm", "property": "orbital make-up of the electronic states", "method": {"name": "r²SCAN, with Löwdin's projections of the states", "program": "our DFT code", "known_error": "In our tests on 61 crystals, our DFT code and VASP agreed within 0.05 eV on a centre and 1 point on a share nine times in ten, but another choice of orbitals often changes a share by 10 to 60% of itself, and typically moves a centre by 0.1 eV, or by 0.3 for an early metal's d and 0.7 for a metal's p."}, "notes": ["Our DFT code projects the states on free atoms' orbitals, made orthogonal by Löwdin's method, and our own script averages over energy, so counts and shares are approximate.", "A shell's centre is the mean energy of the middle 80% of its filled states, over all its element's atoms, and its marks are the means around their 10% and 90% points. Its count includes its share of the bonds, so a formally empty shell has one too.", "Energies are from the Fermi level, and states are counted down to −12 eV, or −17 for Sc 3d, As 4s and As 4p. A shell may have gaps between its marks, so its centre is a mean and needn't be a level. Weight in a distant band can pull a mark far out, and the centre too.", "Densities of states are of both spins, and are converged to about 5%, except beside narrow peaks and in dips. Those at the Fermi level are averaged over about 0.1 eV, so beside a steep edge they take in its tail.", "The rest of the states lies in shells that aren't named, such as most elements' outer s, or in no orbital, as between the atoms. Most metals' empty p shells aren't projected on, so their neighbours' counts and shares take in part of that weight.", "The d shell of Sc is wide enough to take in part of the neighbours' states, so its weight in the filled states and at the Fermi level can be too high.", "The remaining notes are on the crystal's structure and ground state.", "r²SCAN puts the magnetic metals Cr, Fe and Co too low in energy beside many of their compounds, so one that has been made can seem unstable, most of all where that element is among its competing phases.", "r²SCAN can give a metal moments that are too large, or that the real one lacks, and can choose the wrong order."], "values": {"filled_shells": {"Sc 3d": {"electrons_per_atom": 1.9, "centre_eV": -1.65, "lower_mark_eV": -3.9, "upper_mark_eV": -0.2}, "Co 3d": {"electrons_per_atom": 7.9, "centre_eV": -1.96, "lower_mark_eV": -3.1, "upper_mark_eV": -0.8}, "As 4s": {"electrons_per_atom": 1.6, "centre_eV": -11.55, "lower_mark_eV": -11.7, "upper_mark_eV": -9.4}, "As 4p": {"electrons_per_atom": 4.1, "centre_eV": -3.65, "lower_mark_eV": -4.7, "upper_mark_eV": -1.8}}, "states_at_the_fermi_level_per_eV_per_atom": 0.82, "mean_states_per_eV_per_atom_in_ranges_from_the_fermi_level": {"−1.5 to 0 eV": 0.9, "−0.3 to 0 eV": 0.81, "0 to 0.3 eV": 0.75, "0 to 1.5 eV": 1.16}, "shares_at_the_fermi_level_percent": {"Sc 3d": 64, "Co 3d": 18, "As 4p": 1, "the rest": 17}, "states_at_the_fermi_level_per_eV_per_atom_of_its_element": {"Sc 3d": 0.84, "Co 3d": 0.57, "As 4s": 0.011, "As 4p": 0.072}}, "structure": {"cell": {"a": 6.683, "c": 13.447}, "sites": [["Sc", "4c", 0, 0, 0], ["Sc", "16l", 0.1679, 0.6679, 0.1429], ["Co", "8h", 0.3808, 0.8808, 0], ["As", "4a", 0, 0, 0.25]], "relaxed_in": "r²SCAN", "starting_structure": "a calculated one from the Alexandria database"}, "ground_state": {"method": "r²SCAN", "program": "our DFT code", "energy_above_hull_meV_per_atom": 64, "magnetic_order": "antiferromagnetic"}, "notes_on_the_results": {"notes": ["Within 1.5 eV of the Fermi level the density of states, per eV and atom and averaged over about 0.1 eV, is highest (1.62) at +0.85 eV. Within 1.5 eV of the Fermi level it is lowest (0.65) at +0.25 eV."]}, "run_times": {"this_property": ["Our DFT code, r²SCAN single point with density of states (32 atoms, 108 k-points, 500-point k-mesh for the density of states, spin-polarised): 2.5 min on 16 vCPUs (AMD EPYC)."]}}